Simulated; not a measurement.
{"material": "amorphous As₃₆Ge₂₆Se₃₈", "family": "selector and phase-change alloys", "design": {"base": "As", "second": "Ge", "second_percent": 26, "third": "Se", "third_percent": 38, "fourth": null, "fourth_percent": 0}, "nominal_atomic_percent": {"As": 36.0, "Ge": 26.0, "Se": 38.0}, "method": "One cell of this glass, which learned potentials quenched from the melt and DFT then relaxed. One cell's values scatter about the glass's. The melts were cooled under a load, which was chosen to bring six trial glasses near their measured densities. So fast a quench leaves more disorder than a real glass has, and the composition may really crystallise or unmix. VASP then calculated the cells in r²SCAN+rVV10 at one k-point, without spin. A cell counts as relaxed if no force is over 0.15 eV/Å. A learned potential proposes how the ions follow a strain or a field, and directions in which it slides are pinned. That can leave one cell's modulus a fifth too high. The moduli are Voigt's averages, an upper bound. Neighbours are counted within 0.4 Å of the sum of their covalent radii but not across four-membered rings, and their means are over the atoms. The mean bond length averages each kind of bond's median. The formation energy is from the elements' crystals and molecules, whose runs had their own cutoff and k-meshes, with no correction. The electrons' responses are plain r²SCAN's. The spectrum is of independent electrons on a finer mesh, with the empty bands raised by HSE06's shift. Tauc's line is fitted where α is 100,000 to 400,000 per cm. The index is at 1550 nm, from that spectrum alone. The index leaves out the defects' absorption, below the Tauc gap or under 0.25 eV in r²SCAN. A nearly gapless cell's index can be a fifth from the others'.", "check_against_measurements": {"summary": "Against measurements on chalcogenide films and glasses, this method's mean error, and its root-mean-square error in a change, were: density 3% low and 4% (32 cases, and 1 with no value); Young's modulus 14% low and 20% (32 cases); index 7% high and 11% (18 cases); dielectric constant κ 4% high and 24% (8 cases, and 2 with no value); Tauc gap 22% low and 29% (27 cases). Over amorphous materials of all sorts, they were 1% high and 2% for 50 bond lengths, and 1% high and 13% for 53 coordination numbers. Between like materials the Tauc gap did no better than predicting no change. There were too few cases to judge dielectric constant κ. No formation energy or thermal conductivity was compared.", "properties": {"density": {"bar": "met", "least_change_taken_as_resolved": "10%"}, "Young's modulus": {"bar": "missed, with an error in a change of 20%, against a bar of 13% and 44% for predicting no change", "least_change_taken_as_resolved": "22%"}, "refractive index": {"bar": "missed, with an error in a change of 11%, against a bar of 3.5% and 22% for predicting no change", "least_change_taken_as_resolved": "13%"}, "mean bond length": {"bar": "missed, with an error in a change of 2.7% among films, against a bar of 2% and 22% for predicting no change", "least_change_taken_as_resolved": "4%"}, "mean coordination number": {"bar": "missed, with an error in a change of 13% (15% among films), against a bar of 10% and 69% for predicting no change", "least_change_taken_as_resolved": "17%"}}, "failed": {"Tauc gap, between like materials": "an error in a change of 29%, against a bar of 9% and 24% for predicting no change"}}, "atoms_in_the_cell": {"As": 36, "Ge": 26, "Se": 38}, "density_g_per_cm3": 4.544, "youngs_modulus_gpa": 22.838, "mean_coordination": 2.88, "mean_bond_length_angstrom": 2.444, "formation_energy_ev_per_atom": -0.045, "static_dielectric_constant": 13.499, "refractive_index": 3.201, "tauc_gap_ev": 1.124, "bulk_modulus_gpa": 17.275, "shear_modulus_gpa": 8.923, "electronic_dielectric_constant": 9.378, "hse06_gap_between_levels_at_gamma_ev": 0.962, "failures": [], "structure_from_the_learned_potential": {"cubic_cell_side_angstrom": 13.988, "positions_angstrom": {"As": [[5.24, 10.302, 7.682], [9.313, 5.08, 5.815], [8.897, 11.357, 12.305], [3.291, 5.942, 1.31], [0.305, 12.72, 8.998], [8.188, 3.3, 4.591], [5.496, 6.153, 0.255], [9.774, 5.076, 9.559], [3.337, 2.94, 13.038], [0.516, 1.428, 7.505], [0.016, 4.946, 0.1], [9.338, 2.79, 2.465], [1.065, 0.085, 10.898], [13.988, 7.078, 1.403], [13.59, 9.75, 12.555], [2.34, 5.149, 13.13], [12.817, 9.328, 3.213], [6.148, 3.958, 3.307], [7.189, 5.829, 2.096], [4.01, 0.308, 1.891], [12.303, 9.42, 10.462], [12.201, 5.87, 12.591], [5.941, 11.554, 9.817], [12.326, 8.063, 13.809], [7.826, 10.094, 10.49], [9.324, 0.324, 9.554], [8.199, 7.319, 5.622], [0.413, 2.307, 9.878], [11.122, 10.303, 6.411], [8.399, 3.976, 7.793], [0.975, 11.434, 1.908], [13.386, 10.221, 5.46], [13.213, 0.56, 4.358], [5.696, 3.751, 13.614], [7.084, 1.726, 2.584], [8.576, 4.33, 0.687]], "Ge": [[1.869, 10.829, 9.306], [12.171, 3.239, 1.291], [7.765, 10.744, 0.399], [11.991, 4.116, 6.692], [7.141, 13.495, 8.682], [1.746, 8.652, 12.118], [8.573, 13.731, 11.825], [2.817, 9.805, 4.435], [11.342, 11.275, 13.339], [2.121, 7.928, 0.512], [6.548, 5.543, 8.095], [3.829, 7.286, 6.477], [10.537, 8.041, 5.752], [13.912, 8.226, 6.836], [6.958, 4.808, 11.709], [2.474, 2.024, 1.223], [1.219, 12.792, 13.686], [0.244, 2.823, 4.23], [2.483, 12.896, 3.2], [6.231, 8.455, 11.676], [7.37, 0.466, 0.512], [0.37, 8.891, 9.172], [10.803, 10.725, 2.732], [6.254, 1.871, 6.59], [12.254, 11.88, 10.071], [3.775, 1.524, 8.729]], "Se": [[3.124, 10.481, 11.352], [2.305, 3.397, 3.205], [11.958, 6.825, 7.332], [4.136, 8.348, 8.607], [3.362, 13.843, 10.355], [9.931, 11.581, 4.799], [9.216, 9.286, 1.635], [10.848, 5.424, 0.666], [2.506, 3.391, 9.547], [7.623, 7.684, 7.905], [1.529, 6.79, 5.841], [3.155, 11.472, 7.387], [1.225, 13.514, 5.133], [2.841, 9.898, 1.675], [7.224, 13.583, 6.349], [8.846, 3.468, 11.113], [6.289, 0.219, 12.391], [9.535, 0.952, 13.619], [3.809, 1.301, 6.425], [12.536, 4.269, 3.497], [6.116, 1.718, 9.244], [8.101, 6.844, 12.178], [3.667, 13.048, 13.908], [11.681, 3.696, 9.137], [5.294, 5.245, 10.065], [0.692, 3.641, 6.49], [10.271, 12.272, 8.771], [12.018, 13.228, 11.993], [0.409, 0.939, 0.795], [4.263, 11.747, 4.223], [7.304, 12.51, 1.899], [11.375, 7.446, 3.64], [5.854, 9.507, 13.875], [4.873, 5.134, 6.46], [11.336, 12.594, 1.429], [1.298, 7.05, 10.389], [12.292, 0.959, 6.576], [4.796, 8.37, 4.652]]}}, "structure_relaxed_by_dft": {"cubic_cell_side_angstrom": 14.048, "positions_angstrom": {"As": [[5.189, 10.407, 7.736], [9.335, 5.016, 5.856], [8.935, 11.319, 12.232], [3.296, 6.007, 1.265], [0.238, 12.82, 8.999], [8.098, 3.264, 4.644], [5.562, 6.192, 0.26], [9.838, 5.011, 9.548], [3.417, 2.978, 13.073], [0.546, 1.465, 7.509], [0.077, 5.041, 14.01], [9.366, 2.662, 2.575], [1.015, 0.146, 10.922], [0.045, 7.124, 1.375], [13.596, 9.828, 12.643], [2.433, 5.216, 13.107], [12.83, 9.285, 3.243], [6.189, 4.055, 3.239], [7.335, 5.881, 2.113], [4.058, 0.221, 1.8], [12.328, 9.53, 10.518], [12.2, 5.943, 12.658], [5.828, 11.605, 9.916], [12.353, 8.1, 13.913], [7.701, 10.076, 10.514], [9.304, 0.307, 9.58], [8.249, 7.282, 5.706], [0.395, 2.385, 9.874], [11.156, 10.346, 6.459], [8.401, 3.941, 7.837], [0.959, 11.457, 1.993], [13.4, 10.239, 5.46], [13.319, 0.618, 4.274], [5.722, 3.773, 13.708], [7.065, 1.758, 2.546], [8.737, 4.289, 0.785]], "Ge": [[1.813, 10.94, 9.344], [12.463, 3.29, 1.125], [7.848, 10.838, 0.346], [12.061, 4.03, 6.589], [7.109, 13.487, 8.747], [1.72, 8.754, 12.175], [8.596, 13.728, 11.855], [2.815, 9.819, 4.431], [11.435, 11.396, 13.446], [2.16, 8.033, 0.498], [6.552, 5.525, 8.151], [3.845, 7.335, 6.533], [10.583, 8.046, 5.853], [13.949, 8.26, 6.884], [7.037, 4.818, 11.792], [2.599, 2.046, 1.236], [1.096, 12.822, 13.825], [0.383, 2.829, 4.196], [2.506, 12.947, 3.205], [6.167, 8.453, 11.812], [7.428, 0.458, 0.495], [0.33, 8.983, 9.212], [10.88, 10.759, 2.756], [6.264, 1.802, 6.646], [12.273, 11.988, 10.111], [3.797, 1.605, 8.83]], "Se": [[3.063, 10.599, 11.384], [2.548, 3.265, 3.334], [12.034, 6.834, 7.412], [4.127, 8.426, 8.659], [3.333, 14.006, 10.453], [9.96, 11.583, 4.823], [9.291, 9.361, 1.601], [10.907, 5.471, 0.77], [2.496, 3.483, 9.601], [7.654, 7.652, 7.993], [1.542, 6.851, 5.894], [3.096, 11.568, 7.427], [1.217, 13.567, 5.13], [2.887, 9.971, 1.716], [7.221, 13.558, 6.397], [8.928, 3.466, 11.195], [6.305, 0.205, 12.464], [9.584, 0.94, 13.64], [3.784, 1.306, 6.534], [12.814, 4.314, 3.338], [6.178, 1.709, 9.304], [8.107, 6.889, 12.261], [3.558, 13.056, 13.892], [11.62, 3.489, 8.996], [5.349, 5.178, 10.151], [0.756, 3.672, 6.459], [10.292, 12.315, 8.772], [12.013, 13.343, 12.03], [0.46, 1.06, 0.851], [4.271, 11.777, 4.25], [7.437, 12.583, 1.911], [11.356, 7.419, 3.718], [5.909, 9.578, 13.978], [4.829, 5.141, 6.555], [11.501, 12.663, 1.499], [1.232, 7.145, 10.458], [12.357, 1.066, 6.502], [4.818, 8.381, 4.688]]}}, "run_times": ["melt and quench on a learned NEP in LAMMPS, and an anneal on PET-MAD-S 1.6, 6 runs (100 atoms): 1,124 to 1,145 s each on 4 vCPUs (AMD EPYC).", "r²SCAN+rVV10 relaxation in VASP, 6 runs (100 atoms): 463 to 1,043 s each on 16 vCPUs (AMD EPYC, Intel Xeon).", "r²SCAN response to a field in VASP, 4 runs (100 atoms): 1,121 to 3,859 s each on 16 vCPUs (AMD EPYC, Intel Xeon).", "r²SCAN+rVV10 force constants in VASP, 4 runs (100 atoms): 545 to 1,627 s each on 16 vCPUs (AMD EPYC, Intel Xeon).", "r²SCAN+rVV10 elastic constants in VASP, 6 runs (100 atoms): 542 to 1,271 s each on 16 vCPUs (AMD EPYC, Intel Xeon).", "HSE06 levels in VASP, 4 runs (100 atoms): 158 to 265 s each on 16 vCPUs (AMD EPYC, Intel Xeon).", "r²SCAN optical spectrum in VASP, 4 runs (100 atoms): 422 to 759 s each on 16 vCPUs (AMD EPYC)."]}